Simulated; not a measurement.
{"formula": "MnFeCo2", "space_group": "Imm2", "property": "relaxed structure and formation energy", "method": {"name": "r²SCAN", "program": "dft", "known_error": "On magnetic metals in our tests, it missed measured formation enthalpies by 0.08 eV per atom and volumes by 2% on average. Its competing phases and elements may have used any of our builds. Put on one zero, their energies agreed within 0.13 meV per atom in nine of ten, but about one magnetic run in fifty ended in another state."}, "notes": ["A learned potential took the relaxation's first steps, and DFT finished it. No distortion of lower symmetry was looked for, except any that an order of spins or orbitals brings, so the crystal may be unstable against one.", "The hull is built from a list of measured and predicted phases of these elements, in the same method. Most of those were relaxed by a learned potential and then loosely by DFT, which in a few left the potential's cell as it was.", "In our tests the cohesive energies of 22 transition metals missed by 0.4 eV per atom on average, and a compound carries its elements' errors in proportion.", "The states at the Fermi level are averaged over about 0.1 eV.", "A label such as Co1 counts that element's sites, in the structure's order.", "The formation energy is relative to antiferromagnetic δ-Mn (lower in r²SCAN than its usual form), ferromagnetic bcc Fe and ferromagnetic fcc Co (lower in r²SCAN than its usual form).", "r²SCAN puts the magnetic metals Cr, Fe and Co too low in energy beside many of their compounds, so one that has been made can seem unstable, most of all where that element is among its competing phases. In our tests, the formation energies of CoSb, Co₂P, Zr₂Co, HfCo₂, FeGe, FeSi and Cr₃Si lay about 0.1 to 0.2 eV per atom above measured ones, but those of Pt's alloys with Cr or Fe (CrPt₃, FePt, FePt₃ and Fe₃Pt) lay about as far below.", "r²SCAN can give a metal moments that are too large, or that the real one lacks, and can choose the wrong order."], "structure": {"cell": {"a": 2.864, "b": 4.021, "c": 8.185}, "sites": [["Mn", "2a", 0, 0, 0], ["Fe", "2b", 0, 0.5, 0.235], ["Co", "2a", 0, 0, 0.4927], ["Co", "2b", 0, 0.5, 0.7534]], "relaxed_in": "r²SCAN", "before_relaxation": {"source": "a calculated one from the Alexandria database", "space_group": "I-4m2", "cell": {"a": 3.523, "c": 7.155}, "sites": [["Mn", "2a", 0, 0, 0], ["Fe", "2c", 0, 0.5, 0.25], ["Co", "2b", 0, 0, 0.5], ["Co", "2d", 0, 0.5, 0.75]]}}, "values": {"formation_energy_eV_per_atom": -0.141, "energy_above_hull_meV_per_atom": 77, "cohesive_energy_eV_per_atom": 4.48, "band_gap_eV": 0.0, "states_at_fermi_level_per_eV_per_atom": 0.39, "unenhanced_sommerfeld_coefficient_mJ_per_K2_per_mol_of_atoms": 0.92, "density_g_per_cm3": 8.06, "volume_Å3_per_atom": 11.78, "magnetic_order": "ferromagnetic", "kind_of_order_is_decided_in_this_method": true, "net_moment_μB_per_formula_unit": 9.84, "dimensions_of_bonding": 3, "is_polar": true, "nearest_neighbours_Å": {"Co–Co": 2.43, "Fe–Co": 2.45, "Mn–Co": 2.47}, "neighbours": {"Mn": "8 Co (4 at 2.47, 2 at 2.52 and 2 at 2.85 Å), 4 Fe (2 at 2.60 and 2 at 2.78 Å) and 2 Mn at 2.86 Å", "Fe": "8 Co (2 at 2.45, 4 at 2.47 and 2 at 2.91 Å), 4 Mn (2 at 2.60 and 2 at 2.78 Å) and 2 Fe at 2.86 Å", "Co1": "6 Co (2 at 2.43, 2 at 2.86 and 2 at 2.93 Å), 4 Fe (2 at 2.45 and 2 at 2.91 Å) and 4 Mn at 2.47 Å", "Co2": "6 Co (2 at 2.43, 2 at 2.86 and 2 at 2.93 Å), 4 Fe at 2.47 Å and 4 Mn (2 at 2.52 and 2 at 2.85 Å)"}, "lowest_mixture_of_other_formulas": [{"formula": "MnFe3Co4", "space_group": "P4/mmm", "share_of_atoms": 0.667, "formation_energy_eV_per_atom": -0.233, "structure_is_from": "Alexandria"}, {"formula": "MnCo2", "space_group": "Cmmm", "share_of_atoms": 0.167, "formation_energy_eV_per_atom": -0.151, "structure_is_from": "our own calculations"}, {"formula": "Mn2Co", "space_group": "I4/mmm", "share_of_atoms": 0.167, "formation_energy_eV_per_atom": -0.227, "structure_is_from": "our own calculations"}], "energy_above_that_mixture_meV_per_atom": 77}, "notes_on_the_results": {"notes": ["The crystal's relaxation began in space group I-4m2 with 4 atoms in the primitive cell, and didn't keep that symmetry.", "Another structure of this formula, one from Alexandria in space group P4/mmm, lies 62 meV per atom below the crystal. That structure has a formation energy of −0.203 eV per atom and 11.5 Å³ per atom, and is listed with 4 atoms in its primitive cell. On its own mesh of k-points, that structure's gap is zero in r²SCAN."]}, "run_times": {"relaxation_and_ground_state": ["The learned potential PET-OMat, first guess at the structure, which DFT may not use (4 atoms): 12 s on 4 vCPUs (AMD EPYC).", "r²SCAN single point, 24 runs (spin-polarised): from 8 s (4 atoms, 200 k-points) to 59 s (8 atoms, 486 k-points, light settings) on 4 vCPUs (AMD EPYC), summing to 8.4 min.", "r²SCAN single point, 15 runs (spin-polarised): from 7 s to 64 s (both of those: 8 atoms, 512 k-points, light settings) on 16 vCPUs (AMD EPYC), summing to 4.7 min.", "r²SCAN relaxation, 4 runs (4 atoms, 864 k-points, spin-polarised): from 16 s (2 steps) to 42 s (10 steps) on 4 vCPUs (AMD EPYC), summing to 1.8 min.", "r²SCAN relaxation, 7 runs (spin-polarised): from 11 s (8 atoms, 420 k-points, 4 steps) to 25 s (8 atoms, 420 k-points, 6 steps) on 16 vCPUs (AMD EPYC), summing to 2.4 min.", "r²SCAN single point with band energies (4 atoms, 4,608 k-points, bands at 639 k-points, spin-polarised): 32 s on 16 vCPUs (AMD EPYC).", "Together these used 2.7 vCPU-hours."]}}